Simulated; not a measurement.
{"formula": "Sc3GaO6", "space_group": "R-3", "property": "point defect", "of": {"defect": "Cl on O's site", "site": ["O", "18f", 0.0253, 0.2077, 0.4006]}, "method": {"name": "HSE06 supercell at one k-point, with the atoms held where r²SCAN left them after a search in PBEsol, and corrected for its size", "program": "VASP 6.6.1, with our DFT code for the band gap and the permittivities, and pydefect 0.10.1 for the correction", "known_error": "Twenty donors' levels were 0.13 eV from measured ones on average, but the eight deeper than 0.1 eV were 0.3 off and the worst 1.2."}, "notes": ["Only the nearest neighbours are listed, so longer bonds may be left out.", "The remaining notes are on the crystal's structure and ground state.", "The gap in r²SCAN is typically 20 to 30% too narrow, by our tests."], "caution": "Some of these results are doubtful; see the notes after them.", "structure": {"cell": {"a": 8.773, "c": 10.228}, "sites": [["Sc", "18f", 0.0421, 0.2673, 0.2057], ["Ga", "3a", 0, 0, 0], ["Ga", "3b", 0, 0, 0.5], ["O", "18f", 0.0253, 0.2077, 0.4006], ["O", "18f", 0.0272, 0.1867, 0.8791]], "relaxed_in": "r²SCAN", "starting_structure": "a calculated one from the Alexandria database"}, "values": {"host_band_gap_eV": 6.26, "stable_charges": [1, -1], "transition_levels": [{"charges": "+1/-1", "above_valence_band_eV": 5.31, "below_conduction_band_eV": 0.95}]}, "ground_state": {"method": "r²SCAN", "program": "our DFT code", "energy_above_hull_meV_per_atom": 11, "magnetic_order": "none"}, "notes_on_the_results": {"notes": ["Charges from +1 to −1 were calculated, in a supercell of 80 atoms whose images lie 10.2 Å apart. There, at one mean-value k-point, away from Γ, VASP relaxed ten defect structures with PBEsol, and then, with r²SCAN, the best at each charge that the defect held. A relaxation stops, often at its first step in the second functional, once it is predicted to gain under 4 meV more in the first or 8 meV in the second, and that gain is counted. One that runs out of steps may have up to 50 meV left. The size correction (after Kumagai and Oba) uses a static permittivity of 12.9 to 14.4 by axis. Of two sites it is on the one that is lowest at a charge of +1, by 0.94 eV in PBEsol. Its other charges were started only there, and on another site its levels may differ.", "VASP then ran HSE06 on four of the defect's structures and on the perfect cell, with the atoms held. Those are the states that were stable in r²SCAN or might become so, and the hybrid hasn't tested any other charge. The valence-band top is the perfect cell's highest level, moved by r²SCAN's step from its k-point to the true top, and the gap of 6.3 eV is HSE06's by our DFT code.", "As the Fermi level rises through the gap, the defect's charge goes from +1 to −1. (+1/−1) lies 5.31 eV above the valence-band top and 0.95 eV below the conduction-band bottom. It takes more than one electron at once (negative U), and there the charge 0 lies 0.36 eV higher.", "Counting from the valence-band top, the study from r²SCAN's energies, in the same gap, has (+1/−1) at 5.21 eV.", "At a charge of +1, it has 1 Ga at 2.34 Å, 4 Sc at 2.40 to 3.17 Å and 4 O at 2.76 to 2.84 Å, where O had 1 Ga at 2.00 Å, 3 Sc at 2.05 to 2.18 Å and 4 O at 2.66 to 3.00 Å, and lies 0.4 Å off the site. At a charge of −1, it has 3 Sc at 2.44 to 2.60 Å, 1 Ga at 2.59 Å and 4 O at 2.84 to 2.96 Å, where O had 1 Ga at 2.00 Å, 3 Sc at 2.05 to 2.18 Å and 4 O at 2.66 to 2.98 Å, and lies 0.4 Å off the site, and one Ga atom has moved 0.9 Å away from the defect's site.", "HSE06 often makes so wide a gap too narrow, by a few tenths of an eV or, in the widest, by over 2 eV, so levels may lie further from one edge or both than is given, and one just inside the true gap may be missed.", "The remaining notes are on the crystal's structure and ground state.", "Learned potentials relaxed some other structures of this formula and put them higher, and DFT didn't calculate them, so one may still be lower."]}, "run_times": {"this_property": ["Our DFT code, r²SCAN single point (20 atoms, 54 k-points): 9 s on 4 vCPUs (Intel Xeon Platinum 8259CL).", "Our DFT code, HSE06 single point with band energies (20 atoms, 3×3×3 k-mesh, bands at 4 k-points): 95 s on 16 vCPUs (Intel Xeon).", "Our DFT code, r²SCAN single point with band energies (20 atoms, 81 k-points, bands at 4 k-points): 8 s on 4 vCPUs (Intel Xeon 6975P-C).", "Our DFT code, r²SCAN DFPT Γ-point phonons, permittivity and Born charges with their ground state (20 atoms, 54 k-points, further k-points of its own for the field's response): 75 s on 4 vCPUs (AMD EPYC 9R45).", "pydefect, finite-size charge corrections, 18 runs: 2 to 3 s each on 4 vCPUs, summing to 49 s.", "Its runs, timed or not, include those on the perfect crystal, and the semilocal search for the defect's structures."]}}